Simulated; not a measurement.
{"formula": "Ag2NiCr2Se6", "space_group": "C2/m", "property": "Bader charges", "method": {"name": "r²SCAN, with Bader's analysis of the density", "program": "our DFT code", "known_error": "In our tests on over 100 crystals, our DFT code's and VASP's mean charges of an element differed by 0.01 e in the median, and by about 0.3 e at most, in perchlorates, where our DFT code's match a calculation with all the electrons."}, "notes": ["A Bader charge is not an oxidation state: in a salt it's usually smaller, and in an alloy it also counts how the atoms share the space.", "Our own script averages the atoms' charges, and gives any maximum of the density on a bond between two like atoms of a non-metal or metalloid to those atoms.", "Electrons between the atoms, as in an electride, count as an atom's unless the density has a maximum there.", "The remaining notes are on the crystal's structure and ground state.", "r²SCAN can give a metal moments that are too large, or that the real one lacks, and can choose the wrong order."], "caution": "The crystal's structure or ground state is in some doubt; see the notes after the results.", "values": {"mean_charges_e": {"Ag": 0.46, "Ni": 0.57, "Cr": 1.25, "Se": -0.66}, "mean_basin_volumes_Å3": {"Ag": 19.6, "Ni": 10.5, "Cr": 10.7, "Se": 25.7}}, "structure": {"cell": {"a": 6.316, "b": 10.819, "c": 6.885, "beta": 106.41}, "sites": [["Ag", "4g", 0, 0.173, 0], ["Ni", "2c", 0, 0, 0.5], ["Cr", "4h", 0, 0.3341, 0.5], ["Se", "4i", 0.248, 0, 0.2923], ["Se", "8j", 0.2237, 0.1617, 0.7071]], "relaxed_in": "r²SCAN", "starting_structure": "a calculated one from the Alexandria database"}, "ground_state": {"method": "r²SCAN", "program": "our DFT code", "energy_above_hull_meV_per_atom": 47, "magnetic_order": "antiferromagnetic"}, "notes_on_the_results": {"notes": ["The remaining notes are on the crystal's structure and ground state.", "The ground state's bands, in r²SCAN, touch or overlap only slightly, and that functional can close a real gap."]}, "run_times": {"this_property": ["Our DFT code, r²SCAN single point with Bader charges (22 atoms, 224 k-points, spin-polarised): 96 s on 16 vCPUs (AMD EPYC)."]}}